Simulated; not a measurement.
{"series": "A molecule breaks one of a surface atom's bonds (the proton's relay: none; the surface: diamond(100)-(2×1), with one H on each dimer atom; the site: 1; the bond: to *CH (a dimer bond); the atom's end groups: H; the atom's bonds to the solid: 3)", "what_changes": "the etchant", "about": "These values are gathered from the members' own records, and the series may have further members that aren't given here. A pair of members is compared in the methods that have both. The methods disagree on it if two put it in opposite orders, each by more than any stated margin, and it's otherwise too close to tell if one is within that margin. Signs are counted likewise. A percentage is null where the mean size is within the margin. Agreement between methods doesn't show that they're right.", "quantities": [{"quantity": "the barrier from the lowest earlier minimum on the surface to the saddle, in eV", "methods_and_checks": ["Plane-wave PAW DFT on slabs in VASP 6.6.1, with no zero-point terms. A learned potential proposed the structures, r²SCAN+rVV10 converged them, and any other method is a single point on those. Where 17 saddles from the same search were set against experiments, mostly for small molecules on silicon and metals, r²SCAN+rVV10's energy from the gas was off by 0.38 eV on average (70% of their mean size), and too low in 16. Against seven measured activation energies of eliminations from silanes, halodisilanes and germanes in the gas, r²SCAN+rVV10 with zero-point terms was off by 0.18 eV on average (8%), and missed our mark on the changes between like reactions (0.28 eV off, or about 100% of their mean size). On those molecules ωB97M-V (7%) and CCSD(T) (5%) met our marks. The highest step of one atom's removal didn't predict the measured activation energies of eight whole etches of Si and SiO₂, and missed our mark. Three of those, all by halogens or their atoms, had a stage for which no path to a stable product was found, and the other five were off by 0.8 eV on average (about 80%). These checks, and any counts of repeated searches, are from calculations in our DFT code, another code. The quickest 26 of 28 steps that were searched afresh in both codes had the same sort of outcome, though in one a search found only a part of the path. Their r²SCAN+rVV10 barriers and other energies differed by a mean 0.018 eV (under 2%), and by at most 0.05 eV but for two reaction energies (0.13 and 0.28 eV), whose searches probably found different products. The other 2 weren't compared. RPBE has no dispersion term, so can put a state that dispersion binds, as it does a large adsorbed molecule, far too high. The methods' agreement is therefore also counted without it. A value “on a cluster” is a hybrid's on the slab, corrected to the named method on a cluster that is cut from it, and so isn't independent of that hybrid's."], "members": [{"member": "HCl", "note": "Only a later part of the step has a saddle."}, {"member": "HF", "r²SCAN+rVV10": 2.68, "CCSD(T) on a cluster": 3.28, "HSE06-D3(BJ)": 3.0, "rev-vdW-DF2": 2.56, "RPBE": 2.8, "ωB97M-V on a cluster": 3.08}, {"member": "H₂O", "note": "Its own record lists a doubt. Its saddle is very loose, or another motion's.", "r²SCAN+rVV10": 3.48, "HSE06-D3(BJ)": 3.83, "rev-vdW-DF2": 3.32, "RPBE": 3.61, "ωB97M-V on a cluster": 3.97}], "agreement": {"margin": 0.03, "all methods but CCSD(T) on a cluster and RPBE and ωB97M-V on a cluster": {"on_each_member's_sign": {"agree": 2, "disagree": 0}, "on_each_pair's_order": {"agree": 1, "disagree": 0}}, "all methods": {"on_each_member's_sign": {"agree": 2, "disagree": 0}, "on_each_pair's_order": {"agree": 1, "disagree": 0}}, "HSE06-D3(BJ) against r²SCAN+rVV10": {"on_each_member's_sign": {"agree": 2, "disagree": 0}, "on_each_pair's_order": {"agree": 1, "disagree": 0}, "mean_difference": 0.335, "mean_absolute_difference_as_percent_of_the_mean_size": 10.9, "mean_absolute_difference_in_changes_between_members_as_percent_of_their_mean_size": 3.8}, "rev-vdW-DF2 against r²SCAN+rVV10": {"on_each_member's_sign": {"agree": 2, "disagree": 0}, "on_each_pair's_order": {"agree": 1, "disagree": 0}, "mean_difference": -0.14, "mean_absolute_difference_as_percent_of_the_mean_size": 4.5, "mean_absolute_difference_in_changes_between_members_as_percent_of_their_mean_size": 5.0}, "RPBE against r²SCAN+rVV10": {"on_each_member's_sign": {"agree": 2, "disagree": 0}, "on_each_pair's_order": {"agree": 1, "disagree": 0}, "mean_difference": 0.125, "mean_absolute_difference_as_percent_of_the_mean_size": 4.1, "mean_absolute_difference_in_changes_between_members_as_percent_of_their_mean_size": 1.3}, "ωB97M-V on a cluster against r²SCAN+rVV10": {"on_each_member's_sign": {"agree": 2, "disagree": 0}, "on_each_pair's_order": {"agree": 1, "disagree": 0}, "mean_difference": 0.445, "mean_absolute_difference_as_percent_of_the_mean_size": 14.4, "mean_absolute_difference_in_changes_between_members_as_percent_of_their_mean_size": 11.3}}}, {"quantity": "the largest rise on the whole way from the reactants to the products, any desorption included, in eV", "methods_and_checks": ["Plane-wave PAW DFT on slabs in VASP 6.6.1, with no zero-point terms. A learned potential proposed the structures, r²SCAN+rVV10 converged them, and any other method is a single point on those. Where 17 saddles from the same search were set against experiments, mostly for small molecules on silicon and metals, r²SCAN+rVV10's energy from the gas was off by 0.38 eV on average (70% of their mean size), and too low in 16. Against seven measured activation energies of eliminations from silanes, halodisilanes and germanes in the gas, r²SCAN+rVV10 with zero-point terms was off by 0.18 eV on average (8%), and missed our mark on the changes between like reactions (0.28 eV off, or about 100% of their mean size). On those molecules ωB97M-V (7%) and CCSD(T) (5%) met our marks. The highest step of one atom's removal didn't predict the measured activation energies of eight whole etches of Si and SiO₂, and missed our mark. Three of those, all by halogens or their atoms, had a stage for which no path to a stable product was found, and the other five were off by 0.8 eV on average (about 80%). These checks, and any counts of repeated searches, are from calculations in our DFT code, another code. The quickest 26 of 28 steps that were searched afresh in both codes had the same sort of outcome, though in one a search found only a part of the path. Their r²SCAN+rVV10 barriers and other energies differed by a mean 0.018 eV (under 2%), and by at most 0.05 eV but for two reaction energies (0.13 and 0.28 eV), whose searches probably found different products. The other 2 weren't compared. RPBE has no dispersion term, so can put a state that dispersion binds, as it does a large adsorbed molecule, far too high. The methods' agreement is therefore also counted without it. A value “on a cluster” is a hybrid's on the slab, corrected to the named method on a cluster that is cut from it, and so isn't independent of that hybrid's."], "members": [{"member": "HCl", "note": "Only a later part of the step has a saddle."}, {"member": "HF", "r²SCAN+rVV10": 2.68, "CCSD(T) on a cluster": 3.28, "HSE06-D3(BJ)": 3.0, "rev-vdW-DF2": 2.56, "RPBE": 2.8, "ωB97M-V on a cluster": 3.08}, {"member": "H₂O", "note": "Its own record lists a doubt. Its saddle is very loose, or another motion's.", "r²SCAN+rVV10": 3.48, "HSE06-D3(BJ)": 3.83, "rev-vdW-DF2": 3.32, "RPBE": 3.67, "ωB97M-V on a cluster": 3.97}], "agreement": {"margin": 0.03, "all methods but CCSD(T) on a cluster and RPBE and ωB97M-V on a cluster": {"on_each_member's_sign": {"agree": 2, "disagree": 0}, "on_each_pair's_order": {"agree": 1, "disagree": 0}}, "all methods": {"on_each_member's_sign": {"agree": 2, "disagree": 0}, "on_each_pair's_order": {"agree": 1, "disagree": 0}}, "HSE06-D3(BJ) against r²SCAN+rVV10": {"on_each_member's_sign": {"agree": 2, "disagree": 0}, "on_each_pair's_order": {"agree": 1, "disagree": 0}, "mean_difference": 0.335, "mean_absolute_difference_as_percent_of_the_mean_size": 10.9, "mean_absolute_difference_in_changes_between_members_as_percent_of_their_mean_size": 3.8}, "rev-vdW-DF2 against r²SCAN+rVV10": {"on_each_member's_sign": {"agree": 2, "disagree": 0}, "on_each_pair's_order": {"agree": 1, "disagree": 0}, "mean_difference": -0.14, "mean_absolute_difference_as_percent_of_the_mean_size": 4.5, "mean_absolute_difference_in_changes_between_members_as_percent_of_their_mean_size": 5.0}, "RPBE against r²SCAN+rVV10": {"on_each_member's_sign": {"agree": 2, "disagree": 0}, "on_each_pair's_order": {"agree": 1, "disagree": 0}, "mean_difference": 0.155, "mean_absolute_difference_as_percent_of_the_mean_size": 5.0, "mean_absolute_difference_in_changes_between_members_as_percent_of_their_mean_size": 8.8}, "ωB97M-V on a cluster against r²SCAN+rVV10": {"on_each_member's_sign": {"agree": 2, "disagree": 0}, "on_each_pair's_order": {"agree": 1, "disagree": 0}, "mean_difference": 0.445, "mean_absolute_difference_as_percent_of_the_mean_size": 14.4, "mean_absolute_difference_in_changes_between_members_as_percent_of_their_mean_size": 11.3}}}, {"quantity": "the saddle's energy from the gas, in eV", "methods_and_checks": ["Plane-wave PAW DFT on slabs in VASP 6.6.1, with no zero-point terms. A learned potential proposed the structures, r²SCAN+rVV10 converged them, and any other method is a single point on those. Where 17 saddles from the same search were set against experiments, mostly for small molecules on silicon and metals, r²SCAN+rVV10's energy from the gas was off by 0.38 eV on average (70% of their mean size), and too low in 16. Against seven measured activation energies of eliminations from silanes, halodisilanes and germanes in the gas, r²SCAN+rVV10 with zero-point terms was off by 0.18 eV on average (8%), and missed our mark on the changes between like reactions (0.28 eV off, or about 100% of their mean size). On those molecules ωB97M-V (7%) and CCSD(T) (5%) met our marks. The highest step of one atom's removal didn't predict the measured activation energies of eight whole etches of Si and SiO₂, and missed our mark. Three of those, all by halogens or their atoms, had a stage for which no path to a stable product was found, and the other five were off by 0.8 eV on average (about 80%). These checks, and any counts of repeated searches, are from calculations in our DFT code, another code. The quickest 26 of 28 steps that were searched afresh in both codes had the same sort of outcome, though in one a search found only a part of the path. Their r²SCAN+rVV10 barriers and other energies differed by a mean 0.018 eV (under 2%), and by at most 0.05 eV but for two reaction energies (0.13 and 0.28 eV), whose searches probably found different products. The other 2 weren't compared. RPBE has no dispersion term, so can put a state that dispersion binds, as it does a large adsorbed molecule, far too high. The methods' agreement is therefore also counted without it. A value “on a cluster” is a hybrid's on the slab, corrected to the named method on a cluster that is cut from it, and so isn't independent of that hybrid's."], "members": [{"member": "HCl", "note": "Only a later part of the step has a saddle."}, {"member": "HF", "r²SCAN+rVV10": 2.5, "CCSD(T) on a cluster": 3.16, "HSE06-D3(BJ)": 2.87, "rev-vdW-DF2": 2.43, "RPBE": 2.83, "ωB97M-V on a cluster": 2.95}, {"member": "H₂O", "note": "Its own record lists a doubt. Its saddle is very loose, or another motion's.", "r²SCAN+rVV10": 3.32, "HSE06-D3(BJ)": 3.71, "rev-vdW-DF2": 3.2, "RPBE": 3.67, "ωB97M-V on a cluster": 3.85}], "agreement": {"margin": 0.03, "all methods but CCSD(T) on a cluster and RPBE and ωB97M-V on a cluster": {"on_each_member's_sign": {"agree": 2, "disagree": 0}, "on_each_pair's_order": {"agree": 1, "disagree": 0}}, "all methods": {"on_each_member's_sign": {"agree": 2, "disagree": 0}, "on_each_pair's_order": {"agree": 1, "disagree": 0}}, "HSE06-D3(BJ) against r²SCAN+rVV10": {"on_each_member's_sign": {"agree": 2, "disagree": 0}, "on_each_pair's_order": {"agree": 1, "disagree": 0}, "mean_difference": 0.38, "mean_absolute_difference_as_percent_of_the_mean_size": 13.1, "mean_absolute_difference_in_changes_between_members_as_percent_of_their_mean_size": 2.4}, "rev-vdW-DF2 against r²SCAN+rVV10": {"on_each_member's_sign": {"agree": 2, "disagree": 0}, "on_each_pair's_order": {"agree": 1, "disagree": 0}, "mean_difference": -0.095, "mean_absolute_difference_as_percent_of_the_mean_size": 3.3, "mean_absolute_difference_in_changes_between_members_as_percent_of_their_mean_size": 6.1}, "RPBE against r²SCAN+rVV10": {"on_each_member's_sign": {"agree": 2, "disagree": 0}, "on_each_pair's_order": {"agree": 1, "disagree": 0}, "mean_difference": 0.34, "mean_absolute_difference_as_percent_of_the_mean_size": 11.7, "mean_absolute_difference_in_changes_between_members_as_percent_of_their_mean_size": 2.4}, "ωB97M-V on a cluster against r²SCAN+rVV10": {"on_each_member's_sign": {"agree": 2, "disagree": 0}, "on_each_pair's_order": {"agree": 1, "disagree": 0}, "mean_difference": 0.49, "mean_absolute_difference_as_percent_of_the_mean_size": 16.8, "mean_absolute_difference_in_changes_between_members_as_percent_of_their_mean_size": 9.8}}}, {"quantity": "the adsorption energy, in eV", "methods_and_checks": ["Plane-wave PAW DFT on slabs in VASP 6.6.1, with no zero-point terms. A learned potential proposed the structures, r²SCAN+rVV10 converged them, and any other method is a single point on those. Where 17 saddles from the same search were set against experiments, mostly for small molecules on silicon and metals, r²SCAN+rVV10's energy from the gas was off by 0.38 eV on average (70% of their mean size), and too low in 16. Against seven measured activation energies of eliminations from silanes, halodisilanes and germanes in the gas, r²SCAN+rVV10 with zero-point terms was off by 0.18 eV on average (8%), and missed our mark on the changes between like reactions (0.28 eV off, or about 100% of their mean size). On those molecules ωB97M-V (7%) and CCSD(T) (5%) met our marks. The highest step of one atom's removal didn't predict the measured activation energies of eight whole etches of Si and SiO₂, and missed our mark. Three of those, all by halogens or their atoms, had a stage for which no path to a stable product was found, and the other five were off by 0.8 eV on average (about 80%). These checks, and any counts of repeated searches, are from calculations in our DFT code, another code. The quickest 26 of 28 steps that were searched afresh in both codes had the same sort of outcome, though in one a search found only a part of the path. Their r²SCAN+rVV10 barriers and other energies differed by a mean 0.018 eV (under 2%), and by at most 0.05 eV but for two reaction energies (0.13 and 0.28 eV), whose searches probably found different products. The other 2 weren't compared. RPBE has no dispersion term, so can put a state that dispersion binds, as it does a large adsorbed molecule, far too high. The methods' agreement is therefore also counted without it. A value “on a cluster” is a hybrid's on the slab, corrected to the named method on a cluster that is cut from it, and so isn't independent of that hybrid's."], "members": [{"member": "HCl", "note": "Its own record lists a doubt. Its path starts with one bond already parted, for which no saddle was located.", "r²SCAN+rVV10": -0.17, "CCSD(T) on a cluster": -0.16, "HSE06-D3(BJ)": -0.17, "rev-vdW-DF2": -0.14, "RPBE": 0.07, "ωB97M-V on a cluster": -0.16}, {"member": "HF", "r²SCAN+rVV10": -0.18, "CCSD(T) on a cluster": -0.12, "HSE06-D3(BJ)": -0.14, "rev-vdW-DF2": -0.13, "RPBE": 0.03, "ωB97M-V on a cluster": -0.13}, {"member": "H₂O", "note": "Its own record lists a doubt.", "r²SCAN+rVV10": -0.15, "CCSD(T) on a cluster": -0.11, "HSE06-D3(BJ)": -0.12, "rev-vdW-DF2": -0.12, "RPBE": 0.06, "ωB97M-V on a cluster": -0.12}], "agreement": {"margin": 0.03, "all methods but CCSD(T) on a cluster and RPBE and ωB97M-V on a cluster": {"on_each_member's_sign": {"agree": 3, "disagree": 0}, "on_each_pair's_order": {"agree": 0, "disagree": 0, "too_close_to_tell": 3}}, "all methods": {"on_each_member's_sign": {"agree": 0, "disagree": 2, "too_close_to_tell": 1}, "on_each_pair's_order": {"agree": 0, "disagree": 1, "too_close_to_tell": 2}}, "HSE06-D3(BJ) against r²SCAN+rVV10": {"on_each_member's_sign": {"agree": 3, "disagree": 0}, "on_each_pair's_order": {"agree": 0, "disagree": 0, "too_close_to_tell": 3}, "mean_difference": 0.0233, "mean_absolute_difference_as_percent_of_the_mean_size": 14.0, "mean_absolute_difference_in_changes_between_members_as_percent_of_their_mean_size": null}, "rev-vdW-DF2 against r²SCAN+rVV10": {"on_each_member's_sign": {"agree": 3, "disagree": 0}, "on_each_pair's_order": {"agree": 0, "disagree": 0, "too_close_to_tell": 3}, "mean_difference": 0.0367, "mean_absolute_difference_as_percent_of_the_mean_size": 22.0, "mean_absolute_difference_in_changes_between_members_as_percent_of_their_mean_size": null}, "CCSD(T) on a cluster against r²SCAN+rVV10": {"on_each_member's_sign": {"agree": 3, "disagree": 0}, "on_each_pair's_order": {"agree": 0, "disagree": 0, "too_close_to_tell": 3}, "mean_difference": 0.0367, "mean_absolute_difference_as_percent_of_the_mean_size": 22.0, "mean_absolute_difference_in_changes_between_members_as_percent_of_their_mean_size": null}, "RPBE against r²SCAN+rVV10": {"on_each_member's_sign": {"agree": 0, "disagree": 2, "too_close_to_tell": 1}, "on_each_pair's_order": {"agree": 0, "disagree": 0, "too_close_to_tell": 3}, "mean_difference": 0.22, "mean_absolute_difference_as_percent_of_the_mean_size": 132.0, "mean_absolute_difference_in_changes_between_members_as_percent_of_their_mean_size": null}, "ωB97M-V on a cluster against r²SCAN+rVV10": {"on_each_member's_sign": {"agree": 3, "disagree": 0}, "on_each_pair's_order": {"agree": 0, "disagree": 0, "too_close_to_tell": 3}, "mean_difference": 0.03, "mean_absolute_difference_as_percent_of_the_mean_size": 18.0, "mean_absolute_difference_in_changes_between_members_as_percent_of_their_mean_size": null}}}, {"quantity": "the reaction energy, in eV", "methods_and_checks": ["Plane-wave PAW DFT on slabs in VASP 6.6.1, with no zero-point terms. A learned potential proposed the structures, r²SCAN+rVV10 converged them, and any other method is a single point on those. Where 17 saddles from the same search were set against experiments, mostly for small molecules on silicon and metals, r²SCAN+rVV10's energy from the gas was off by 0.38 eV on average (70% of their mean size), and too low in 16. Against seven measured activation energies of eliminations from silanes, halodisilanes and germanes in the gas, r²SCAN+rVV10 with zero-point terms was off by 0.18 eV on average (8%), and missed our mark on the changes between like reactions (0.28 eV off, or about 100% of their mean size). On those molecules ωB97M-V (7%) and CCSD(T) (5%) met our marks. The highest step of one atom's removal didn't predict the measured activation energies of eight whole etches of Si and SiO₂, and missed our mark. Three of those, all by halogens or their atoms, had a stage for which no path to a stable product was found, and the other five were off by 0.8 eV on average (about 80%). These checks, and any counts of repeated searches, are from calculations in our DFT code, another code. The quickest 26 of 28 steps that were searched afresh in both codes had the same sort of outcome, though in one a search found only a part of the path. Their r²SCAN+rVV10 barriers and other energies differed by a mean 0.018 eV (under 2%), and by at most 0.05 eV but for two reaction energies (0.13 and 0.28 eV), whose searches probably found different products. The other 2 weren't compared. RPBE has no dispersion term, so can put a state that dispersion binds, as it does a large adsorbed molecule, far too high. The methods' agreement is therefore also counted without it. A value “on a cluster” is a hybrid's on the slab, corrected to the named method on a cluster that is cut from it, and so isn't independent of that hybrid's."], "members": [{"member": "HCl", "note": "Its own record lists a doubt.", "r²SCAN+rVV10": 1.41, "CCSD(T) on a cluster": 1.51, "HSE06-D3(BJ)": 1.44, "rev-vdW-DF2": 1.46, "RPBE": 2.22, "ωB97M-V on a cluster": 1.48}, {"member": "HF", "r²SCAN+rVV10": 1.4, "CCSD(T) on a cluster": 1.61, "HSE06-D3(BJ)": 1.53, "rev-vdW-DF2": 1.52, "RPBE": 2.09, "ωB97M-V on a cluster": 1.5}, {"member": "H₂O", "note": "Its own record lists a doubt.", "r²SCAN+rVV10": 1.6, "CCSD(T) on a cluster": 1.73, "HSE06-D3(BJ)": 1.68, "rev-vdW-DF2": 1.69, "RPBE": 2.38, "ωB97M-V on a cluster": 1.68}], "agreement": {"margin": 0.03, "all methods but CCSD(T) on a cluster and RPBE and ωB97M-V on a cluster": {"on_each_member's_sign": {"agree": 3, "disagree": 0}, "on_each_pair's_order": {"agree": 2, "disagree": 0, "too_close_to_tell": 1}}, "all methods": {"on_each_member's_sign": {"agree": 3, "disagree": 0}, "on_each_pair's_order": {"agree": 2, "disagree": 1}}, "HSE06-D3(BJ) against r²SCAN+rVV10": {"on_each_member's_sign": {"agree": 3, "disagree": 0}, "on_each_pair's_order": {"agree": 2, "disagree": 0, "too_close_to_tell": 1}, "mean_difference": 0.08, "mean_absolute_difference_as_percent_of_the_mean_size": 5.4, "mean_absolute_difference_in_changes_between_members_as_percent_of_their_mean_size": 50.0}, "rev-vdW-DF2 against r²SCAN+rVV10": {"on_each_member's_sign": {"agree": 3, "disagree": 0}, "on_each_pair's_order": {"agree": 2, "disagree": 0, "too_close_to_tell": 1}, "mean_difference": 0.0867, "mean_absolute_difference_as_percent_of_the_mean_size": 5.9, "mean_absolute_difference_in_changes_between_members_as_percent_of_their_mean_size": 35.0}, "CCSD(T) on a cluster against r²SCAN+rVV10": {"on_each_member's_sign": {"agree": 3, "disagree": 0}, "on_each_pair's_order": {"agree": 2, "disagree": 0, "too_close_to_tell": 1}, "mean_difference": 0.147, "mean_absolute_difference_as_percent_of_the_mean_size": 10.0, "mean_absolute_difference_in_changes_between_members_as_percent_of_their_mean_size": 55.0}, "RPBE against r²SCAN+rVV10": {"on_each_member's_sign": {"agree": 3, "disagree": 0}, "on_each_pair's_order": {"agree": 2, "disagree": 0, "too_close_to_tell": 1}, "mean_difference": 0.76, "mean_absolute_difference_as_percent_of_the_mean_size": 51.7, "mean_absolute_difference_in_changes_between_members_as_percent_of_their_mean_size": 60.0}, "ωB97M-V on a cluster against r²SCAN+rVV10": {"on_each_member's_sign": {"agree": 3, "disagree": 0}, "on_each_pair's_order": {"agree": 2, "disagree": 0, "too_close_to_tell": 1}, "mean_difference": 0.0833, "mean_absolute_difference_as_percent_of_the_mean_size": 5.7, "mean_absolute_difference_in_changes_between_members_as_percent_of_their_mean_size": 15.0}}}]}